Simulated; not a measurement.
{"formula": "Sr2Pd6GeBi", "space_group": "C2/m", "property": "plasma frequency and Fermi velocity", "method": {"name": "r²SCAN", "program": "The DFT code and BoltzTraP2 26.3.1", "known_error": "In our tests on 28 metals, its plasma frequencies missed the measured ones by 13% in the median and were mostly too high, most of all in the magnets Fe and FeSn, at 1.7 and 2.6 times the measured."}, "notes": ["BoltzTraP2 interpolated the bands from 1963 irreducible k-points. The sums over the Fermi surface are at 300 K, without spin–orbit coupling. The plasma frequency is Drude's, unscreened. All electrons are taken to have one mean free path λ, which isn't calculated. Correlations that make electrons heavier are left out."], "structure": {"cell": {"a": 12.15, "b": 5.604, "c": 8.675, "beta": 130.92}, "sites": [["Sr", "4i", 0.2533, 0, 0.7238], ["Pd", "4i", 0.2449, 0, 0.0994], ["Pd", "8j", 0.0125, 0.2465, 0.7771], ["Ge", "2a", 0, 0, 0], ["Bi", "2d", 0, 0.5, 0.5]], "relaxed_in": "r²SCAN", "starting_structure": "a calculated one from the Alexandria database"}, "values": {"plasma_frequency_eV": 2.99, "rms_fermi_velocity_1e5_m_per_s": 4.43, "resistivity_times_mean_free_path_1e-16_ohm_m2": 26.2, "lowest_plasma_frequency_eV": 2.35, "highest_plasma_frequency_eV": 3.33, "resistivity_times_mean_free_path_along_best_axis_1e-16_ohm_m2": 20.6, "resistivity_times_mean_free_path_along_worst_axis_1e-16_ohm_m2": 43.0}, "ground_state": {"method": "r²SCAN", "program": "dft", "energy_above_hull_meV_per_atom": 74, "magnetic_order": "none"}, "notes_on_the_results": {"notes": ["The plasma frequency is 3.33 eV at 15° from c, 3.21 along b and 2.35 at 15° from the normal to the bc plane, with a root mean square of 2.99. On their own k-mesh, these sums have 0.39 states per eV and atom at the Fermi level.", "The resistivity times λ is 20.6 × 10⁻¹⁶ Ω m² at 11° from c, 23.4 along b and 43.0 at 11° from the normal to the bc plane, with a harmonic mean of 26.2."]}, "run_times": {"this_property": ["r²SCAN single point with band energies, 8 runs (10 atoms, 240 k-points): from 20 s (bands at 320 k-points) to 60 s (bands at 982 k-points) on 16 vCPUs, summing to 4.0 min.", "BoltzTraP2, band interpolation and Boltzmann transport, 4 runs (10 atoms, 4 bands): from 4 s (106 irreducible k-points) to 28 s (1,963 irreducible k-points) on 4 vCPUs (AMD EPYC), summing to 43 s.", "Together these used 67 vCPU-minutes."]}}